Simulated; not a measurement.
{"material": "amorphous La₃₄Nb₃₃Ti₃₃ oxide", "family": "optical oxide films and glasses", "design": {"base": "Ti", "second": "Nb", "second_percent": 33, "third": "La", "third_percent": 34, "fourth": null, "fourth_percent": 0}, "nominal_atomic_percent": {"La": 11.35, "Nb": 11.02, "O": 66.61, "Ti": 11.02}, "method": "One cell of this glass, which learned potentials quenched from the melt and DFT then relaxed. One cell's values scatter about the glass's. Springs kept the hot anions from pairing. So fast a quench leaves more disorder than a real glass has, and the composition may really crystallise or unmix. VASP then calculated the cells in r²SCAN+rVV10 at one k-point, without spin. A cell counts as relaxed if no force is over 0.15 eV/Å. A learned potential proposes how the ions follow a strain or a field, and directions in which it slides are pinned. That can leave one cell's modulus a fifth too high. The moduli are Voigt's averages, an upper bound. Neighbours are counted within 1.32 times the cation's usual distance to its three nearest anions, and their means are over the cations. The mean bond length averages each kind of bond's median. The formation energy is from the elements' crystals and molecules, whose runs had their own cutoff and k-meshes, with no correction. The electrons' responses are plain r²SCAN's. The spectrum is of independent electrons on a finer mesh, with the empty bands raised by HSE06's shift. Tauc's line is fitted where α is 30,000 to 200,000 per cm, and no gap is given where it ends well below the cells' lowest transitions. The index is at 633 nm, from ε∞ in a finite field, with that spectrum's dispersion.", "check_against_measurements": {"summary": "Against measurements on dense films and bulk glasses of oxides and oxynitrides, this method's mean error, and its root-mean-square error in a change, were: density 1% low and 5% (45 cases); Young's modulus 18% low and 21% (29 cases); index 1% high and 3% (34 cases); dielectric constant κ 3% low and 37% (76 cases); Tauc gap 13% low and 23% (31 cases, and 1 with no value). Over amorphous materials of all sorts, they were 1% high and 2% for 50 bond lengths, and 1% high and 13% for 53 coordination numbers. No formation energy or thermal conductivity was compared.", "properties": {"density": {"bar": "met", "least_change_taken_as_resolved": "12%"}, "Young's modulus": {"bar": "missed, with an error in a change of 21% (23% among films), against a bar of 11% and 64% for predicting no change", "least_change_taken_as_resolved": "26%"}, "refractive index": {"bar": "missed, with an error in a change of 4.1% among films, against a bar of 3.5% and 19% for predicting no change", "least_change_taken_as_resolved": "7%"}, "dielectric constant κ": {"bar": "missed, with an error in a change of 37% (45% among films), against a bar of 15% and 90% for predicting no change", "least_change_taken_as_resolved": "57%"}, "Tauc gap": {"bar": "missed, with an error in a change of 23%, against a bar of 9% and 39% for predicting no change", "least_change_taken_as_resolved": "26%"}, "mean bond length": {"bar": "missed, with an error in a change of 2.7% among films, against a bar of 2% and 22% for predicting no change", "least_change_taken_as_resolved": "4%"}, "mean coordination number": {"bar": "missed, with an error in a change of 13% (15% among films), against a bar of 10% and 69% for predicting no change", "least_change_taken_as_resolved": "17%"}}}, "known_limit": "In the comparison with measurements, five of nine films with much La or Zr had a calculated κ of 1.6 to 1.8 times the measured one, though two of LaLuO₃ had a third too little. So a rise in κ that comes from adding either may not be real.", "atoms_in_the_cell": {"La": 11, "Nb": 11, "O": 66, "Ti": 11}, "density_g_per_cm3": 4.947, "youngs_modulus_gpa": 69.39, "mean_coordination": 6.182, "mean_bond_length_angstrom": 2.161, "formation_energy_ev_per_atom": -3.324, "static_dielectric_constant": 23.496, "refractive_index": 2.152, "tauc_gap_ev": 4.311, "bulk_modulus_gpa": 76.02, "shear_modulus_gpa": 25.741, "electronic_dielectric_constant": 4.427, "hse06_gap_between_levels_at_gamma_ev": 4.114, "failures": [], "structure_from_the_learned_potential": {"cubic_cell_side_angstrom": 11.174, "positions_angstrom": {"La": [[6.256, 2.05, 10.819], [10.6, 10.704, 9.116], [3.831, 0.211, 2.73], [10.614, 6.063, 8.836], [1.626, 3.01, 3.677], [5.092, 9.722, 6.116], [7.6, 5.352, 0.464], [0.612, 6.997, 3.114], [8.769, 4.371, 4.726], [9.445, 8.879, 5.905], [10.185, 9.91, 2.094]], "Nb": [[1.648, 8.257, 7.486], [1.267, 10.543, 5.263], [2.791, 4.351, 8.202], [4.706, 7.067, 9.211], [7.687, 7.786, 3.139], [9.802, 2.096, 1.145], [2.127, 1.988, 11.027], [0.029, 2.89, 7.141], [6.994, 1.22, 3.527], [8.015, 1.23, 7.289], [3.988, 10.327, 10.442]], "O": [[3.916, 1.134, 10.884], [8.252, 5.634, 9.232], [2.587, 9.451, 6.169], [6.96, 5.011, 6.103], [10.152, 4.457, 6.986], [5.758, 0.227, 4.388], [2.37, 3.818, 10.74], [9.967, 1.633, 7.855], [1.091, 4.792, 2.143], [1.259, 1.196, 6.878], [7.914, 0.829, 9.501], [9.761, 0.424, 0.377], [8.098, 5.902, 2.917], [10.383, 5.423, 11.098], [0.314, 7.394, 6.33], [3.865, 8.329, 10.501], [8.936, 7.444, 7.662], [4.835, 5.318, 4.045], [2.956, 10.038, 0.821], [3.268, 10.504, 8.754], [4.901, 7.4, 5.464], [8.503, 0.092, 3.263], [1.266, 0.853, 9.827], [1.726, 6.426, 11.05], [4.1, 4.7, 6.886], [6.189, 4.092, 9.674], [7.339, 8.654, 4.788], [4.091, 9.27, 3.838], [3.925, 0.66, 6.448], [3.795, 5.492, 9.415], [5.846, 10.566, 10.456], [5.829, 4.079, 1.315], [8.357, 9.039, 9.752], [6.322, 7.063, 10.333], [0.98, 9.364, 3.906], [3.878, 2.725, 3.193], [9.687, 8.066, 3.671], [6.098, 1.171, 1.9], [11.023, 5.304, 4.578], [0.379, 9.834, 7.089], [1.697, 6.062, 7.752], [0.616, 8.519, 1.114], [10.946, 1.167, 2.69], [10.487, 10.964, 5.051], [3.338, 2.567, 8.503], [10.738, 2.608, 5.135], [2.121, 0.705, 4.292], [2.901, 7.396, 2.178], [8.741, 10.512, 7.591], [3.575, 7.898, 7.921], [0.793, 8.395, 9.117], [8.969, 2.643, 2.937], [8.153, 8.735, 1.658], [8.369, 3.016, 0.345], [5.998, 6.341, 7.889], [6.412, 0.271, 7.526], [2.309, 6.377, 4.732], [6.262, 8.834, 8.247], [6.611, 3.092, 3.979], [2.096, 1.587, 1.625], [0.856, 3.746, 8.644], [7.602, 2.999, 7.714], [8.232, 1.525, 5.415], [5.789, 7.483, 2.671], [0.136, 2.874, 0.381], [1.715, 3.875, 6.247]], "Ti": [[7.56, 7.589, 8.833], [0.886, 4.834, 0.383], [5.281, 5.671, 5.849], [7.022, 4.677, 8.248], [9.883, 1.27, 4.17], [2.866, 0.93, 7.723], [5.249, 3.849, 3.005], [7.22, 10.359, 9.092], [4.25, 7.514, 3.61], [2.279, 8.017, 0.604], [1.131, 5.669, 5.836]]}}, "structure_relaxed_by_dft": {"cubic_cell_side_angstrom": 11.152, "positions_angstrom": {"La": [[6.257, 2.048, 10.775], [10.53, 10.679, 9.105], [3.834, 0.221, 2.696], [10.591, 6.023, 8.771], [1.625, 3.003, 3.65], [5.096, 9.685, 6.089], [7.614, 5.336, 0.467], [0.613, 6.983, 3.095], [8.752, 4.355, 4.693], [9.468, 8.852, 5.871], [10.123, 9.881, 2.071]], "Nb": [[1.668, 8.266, 7.527], [1.268, 10.53, 5.263], [2.78, 4.347, 8.298], [4.739, 7.082, 9.204], [7.637, 7.767, 3.146], [9.798, 2.083, 1.121], [2.12, 2.005, 10.951], [0.015, 2.895, 7.095], [6.986, 1.22, 3.514], [7.994, 1.222, 7.259], [3.98, 10.328, 10.416]], "O": [[3.917, 1.135, 10.866], [8.248, 5.628, 9.217], [2.593, 9.479, 6.196], [6.952, 4.985, 6.079], [10.012, 4.383, 6.983], [5.757, 0.212, 4.369], [2.344, 3.858, 10.624], [9.927, 1.628, 7.817], [1.078, 4.782, 2.125], [1.251, 1.191, 6.844], [7.943, 0.799, 9.464], [9.747, 0.409, 0.351], [8.082, 5.879, 2.898], [10.331, 5.417, 11.072], [0.332, 7.356, 6.39], [3.865, 8.332, 10.475], [8.945, 7.422, 7.634], [4.782, 5.269, 4.076], [2.936, 10.031, 0.817], [3.243, 10.491, 8.726], [4.899, 7.359, 5.48], [8.498, 0.084, 3.269], [1.221, 0.823, 9.849], [1.7, 6.421, 11.005], [4.099, 4.651, 6.961], [6.185, 4.109, 9.685], [7.326, 8.637, 4.807], [4.041, 9.242, 3.852], [3.946, 0.694, 6.4], [3.821, 5.513, 9.441], [5.841, 10.55, 10.401], [5.835, 4.065, 1.313], [8.383, 9.023, 9.724], [6.34, 7.061, 10.325], [0.919, 9.307, 3.951], [3.884, 2.693, 3.183], [9.648, 8.029, 3.636], [6.102, 1.166, 1.876], [11.066, 5.321, 4.616], [0.38, 9.806, 7.085], [1.736, 6.044, 7.774], [0.599, 8.515, 1.117], [10.927, 1.167, 2.659], [10.475, 10.98, 5.075], [3.288, 2.53, 8.554], [10.739, 2.634, 5.093], [2.109, 0.696, 4.246], [2.889, 7.38, 2.142], [8.704, 10.461, 7.527], [3.592, 7.887, 7.906], [0.837, 8.412, 9.159], [8.942, 2.634, 2.911], [8.066, 8.734, 1.664], [8.373, 3.0, 0.31], [6.002, 6.302, 7.872], [6.392, 0.244, 7.52], [2.37, 6.458, 4.707], [6.26, 8.778, 8.235], [6.594, 3.088, 3.973], [2.102, 1.635, 1.578], [0.801, 3.748, 8.624], [7.489, 2.942, 7.72], [8.226, 1.565, 5.384], [5.748, 7.432, 2.721], [0.14, 2.876, 0.347], [1.702, 3.883, 6.258]], "Ti": [[7.587, 7.577, 8.824], [0.862, 4.846, 0.361], [5.258, 5.625, 5.877], [7.014, 4.665, 8.24], [9.867, 1.273, 4.157], [2.872, 0.926, 7.671], [5.24, 3.843, 3.001], [7.215, 10.333, 9.055], [4.188, 7.478, 3.643], [2.262, 8.02, 0.582], [1.224, 5.694, 5.825]]}}, "run_times": ["melt and quench on the learned potential PET-MAD-S 1.6 (with VASP's single points, to correct its pressure), 6 runs (98 to 99 atoms): 7,803 to 8,325 s each on 4 vCPUs (AMD EPYC).", "r²SCAN+rVV10 relaxation in VASP, 6 runs (98 to 99 atoms): 557 to 2,413 s each on 16 vCPUs (AMD EPYC, Intel Xeon).", "r²SCAN response to a field in VASP, 4 runs (99 atoms): 2,609 to 4,081 s each on 16 vCPUs (AMD EPYC, Intel Xeon).", "r²SCAN+rVV10 force constants in VASP, 4 runs (99 atoms): 1,014 to 1,453 s each on 16 vCPUs (AMD EPYC).", "r²SCAN+rVV10 elastic constants in VASP, 6 runs (98 to 99 atoms): 1,638 to 3,488 s each on 16 vCPUs (AMD EPYC, Intel Xeon).", "HSE06 levels in VASP, 4 runs (99 atoms): 336 to 508 s each on 16 vCPUs (AMD EPYC, Intel Xeon).", "r²SCAN optical spectrum in VASP, 4 runs (99 atoms): 739 to 1,395 s each on 16 vCPUs (AMD EPYC, Intel Xeon)."]}